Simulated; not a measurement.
{"material": "amorphous Al₀.₇La₀.₃O₁.₅ on 4H-SiC", "family": "amorphous insulators on GaN and silicon carbide", "design": {"channel": "4H-SiC", "host": "Al", "guest": "La", "share": 0.3, "nitrogen": 0}, "what": "one cell of amorphous Al₀.₇La₀.₃O₁.₅", "formula": "Al31La13O66", "method": "Quenched from the melt with the learned potential PET-MAD, which also gave the vibrations, and relaxed with its cell in r²SCAN (our DFT code). The gap with vibrations is from one snapshot, so its difference from the gap at rest is noisy. A gap is at Γ. It passes over one filled level for every 20 anions, and up to as many empty ones that are spread over fewer than ten atoms. Our DFT code is version 0.2.0, and VASP is version 6.6.1, in our patched build r10. PET-MAD gives forces in two ways, as the gradient of its energy and by a quicker direct prediction, which needn't agree with it. This cell was quenched with the gradient, and the glasses in the method's own check against measurements with the direct forces. The optical permittivity is from r²SCAN in VASP.", "check_against_measurements": {"summary": "Barriers for holes were compared with 18 photoemission values from three groups, mostly of simple oxides on GaN. A change of insulator within one group's values was 0.63 eV off, against 1.03 eV for predicting no change, but among the metal oxides alone it was hardly better than predicting no change. Barriers for electrons failed the same check (1.6 eV off, no better than no change), and oxynitrides, the interface's own dipole and the other properties are unchecked.", "properties": {"barrier for holes": {"bar": "missed, with an error in a change of 0.63 eV, where 0.5 was allowed and predicting no change gives 1.03", "least_change_taken_as_resolved": "0.65 eV"}}, "failed": {"barrier for electrons": "an error in a change of 1.63 eV, against a bar of 0.50 and 1.60 for predicting no change"}}, "known_limit": "Against 12 measured cases on GaN and SiC, ten of this method's conduction edges were within about 0.8 eV, as often high as low. MgO's was about 3 eV too low, and that of an oxide of Al and Ti 1.5 eV too high. So a change in the barrier for electrons between insulators was no better than predicting none.", "caveats": ["By our own rule, a cell is partly crystallised if its cations' strongest Bragg peak is over half a perfect crystal's. Glassy ones have 0.15 to 0.4 of it, and some lie between.", "The hybrid's gaps of these glasses can miss those of real films by about 2 eV either way. Silica's is 9.9 eV against a measured 8.9 (Afanas'ev and Stesmans, 2000), and MgO's barriers on GaN are 2.3 eV for holes and 0.1 for electrons, against a measured 1.2 and 2.8 (Supardan and colleagues, 2019)."], "quench_ps": 13.8, "partly_crystallised": false, "density_g_cm3": 4.017, "optical_permittivity_zz": 3.104, "gap_ev": {"r2scan": 4.185, "hse06": 5.222, "dielectric_dependent_pbe0": 6.63, "dielectric_dependent_pbe0_with_vibrations": 6.52}, "cations": {"Al": {"anions_around": 4.258, "median_bond_angstrom": 1.779}, "La": {"anions_around": 6.538, "median_bond_angstrom": 2.489}}, "largest_force_left_ev_angstrom": 0.044, "structure_from_learned_potential": {"lattice_angstrom": [[11.546, 0.0, 0.0], [0.0, 11.546, 0.0], [0.0, 0.0, 11.546]], "sites_fractional": [["O", 0.2757, 0.783, 0.6842], ["La", 0.1349, 0.6116, 0.72], ["O", 0.2714, 0.7451, 0.2683], ["O", 0.1225, 0.2806, 0.2116], ["O", 0.1936, 0.4288, 0.6803], ["La", 0.7924, 0.9037, 0.0483], ["Al", 0.4906, 0.5508, 0.8296], ["La", 0.88, 0.8291, 0.7509], ["Al", 0.4115, 0.7861, 0.3115], ["O", 0.9009, 0.9784, 0.8829], ["Al", 0.1899, 0.1137, 0.888], ["O", 0.0266, 0.4683, 0.8543], ["O", 0.736, 0.0593, 0.6175], ["O", 0.4252, 0.066, 0.3924], ["O", 0.1812, 0.1094, 0.3897], ["O", 0.6829, 0.8109, 0.6698], ["Al", 0.3165, 0.6476, 0.0002], ["O", 0.7841, 0.8505, 0.236], ["La", 0.2729, 0.4175, 0.5037], ["O", 0.3306, 0.3165, 0.0631], ["Al", 0.502, 0.5769, 0.1734], ["Al", 0.018, 0.3262, 0.7993], ["Al", 0.6466, 0.9338, 0.586], ["O", 0.3459, 0.7982, 0.0041], ["O", 0.6246, 0.1717, 0.8615], ["O", 0.4841, 0.6939, 0.5604], ["O", 0.5013, 0.6573, 0.3129], ["Al", 0.9057, 0.7331, 0.2356], ["O", 0.0648, 0.6836, 0.2644], ["O", 0.2514, 0.6116, 0.526], ["La", 0.6049, 0.0425, 0.2848], ["Al", 0.9946, 0.8225, 0.516], ["O", 0.456, 0.0271, 0.0347], ["O", 0.352, 0.2918, 0.3126], ["O", 0.3415, 0.5746, 0.8675], ["La", 0.3139, 0.3521, 0.8293], ["O", 0.8702, 0.9147, 0.5325], ["Al", 0.9771, 0.2717, 0.5257], ["O", 0.0063, 0.1178, 0.5314], ["O", 0.067, 0.9102, 0.6326], ["Al", 0.3958, 0.9816, 0.5156], ["O", 0.9497, 0.3285, 0.662], ["O", 0.9757, 0.6916, 0.5975], ["O", 0.1029, 0.887, 0.4235], ["Al", 0.2039, 0.6186, 0.1986], ["Al", 0.8119, 0.4706, 0.2122], ["Al", 0.3106, 0.1354, 0.3196], ["Al", 0.6298, 0.7196, 0.9431], ["O", 0.0413, 0.3743, 0.4317], ["O", 0.5582, 0.6864, 0.8146], ["O", 0.7791, 0.7236, 0.9153], ["Al", 0.7982, 0.8863, 0.3858], ["O", 0.3675, 0.8426, 0.4498], ["Al", 0.1283, 0.0229, 0.5051], ["Al", 0.7139, 0.3073, 0.4384], ["O", 0.8331, 0.2287, 0.4903], ["O", 0.7698, 0.447, 0.0691], ["O", 0.4076, 0.3288, 0.6456], ["La", 0.4967, 0.0324, 0.8384], ["O", 0.3546, 0.5816, 0.1336], ["O", 0.6053, 0.2377, 0.3619], ["O", 0.8686, 0.0942, 0.088], ["O", 0.2006, 0.4753, 0.262], ["Al", 0.9375, 0.1112, 0.9527], ["Al", 0.5038, 0.3093, 0.2735], ["O", 0.9619, 0.4582, 0.1935], ["O", 0.1667, 0.6448, 0.0468], ["O", 0.8121, 0.615, 0.2584], ["O", 0.483, 0.8764, 0.2151], ["O", 0.5462, 0.4352, 0.2027], ["La", 0.8618, 0.5747, 0.4588], ["O", 0.908, 0.2363, 0.8707], ["Al", 0.0631, 0.4004, 0.2821], ["La", 0.046, 0.0971, 0.2107], ["O", 0.5147, 0.4163, 0.8919], ["O", 0.939, 0.7658, 0.0876], ["La", 0.7583, 0.229, 0.7216], ["O", 0.5908, 0.8644, 0.9786], ["O", 0.1085, 0.9137, 0.1844], ["O", 0.2078, 0.9729, 0.8326], ["La", 0.6241, 0.3282, 0.0199], ["Al", 0.5453, 0.6027, 0.4499], ["O", 0.3377, 0.155, 0.9099], ["O", 0.2825, 0.1094, 0.1752], ["Al", 0.4603, 0.8794, 0.0647], ["O", 0.6638, 0.3433, 0.5787], ["Al", 0.3807, 0.1611, 0.0704], ["O", 0.1402, 0.2349, 0.8139], ["O", 0.5033, 0.9786, 0.623], ["O", 0.5142, 0.2046, 0.1568], ["O", 0.2622, 0.0106, 0.588], ["O", 0.6815, 0.6173, 0.5223], ["Al", 0.5282, 0.405, 0.599], ["Al", 0.8534, 0.0705, 0.506], ["Al", 0.1382, 0.8162, 0.2939], ["Al", 0.6028, 0.6764, 0.6594], ["O", 0.9052, 0.7673, 0.3919], ["Al", 0.3377, 0.7304, 0.5568], ["O", 0.7748, 0.4125, 0.3498], ["La", 0.9368, 0.582, 0.9899], ["O", 0.8194, 0.0404, 0.3585], ["O", 0.5665, 0.6344, 0.0498], ["O", 0.4864, 0.4629, 0.4617], ["La", 0.1213, 0.8502, 0.9927], ["Al", 0.2043, 0.9139, 0.6958], ["O", 0.5505, 0.524, 0.6901], ["O", 0.0855, 0.0882, 0.9969], ["Al", 0.2605, 0.3436, 0.1912], ["O", 0.0285, 0.7312, 0.8523], ["O", 0.6502, 0.9038, 0.4359]]}, "structure_after_r2scan": {"lattice_angstrom": [[11.341, -0.06, 0.095], [-0.06, 11.675, 0.224], [0.095, 0.224, 11.552]], "sites_fractional": [["O", 0.282, 0.7844, 0.6846], ["La", 0.1337, 0.6163, 0.7228], ["O", 0.2759, 0.744, 0.2667], ["O", 0.1145, 0.2801, 0.2153], ["O", 0.1867, 0.4343, 0.6856], ["La", 0.7858, 0.9014, 0.0433], ["Al", 0.4954, 0.5463, 0.8319], ["La", 0.8804, 0.8397, 0.7502], ["Al", 0.4184, 0.7831, 0.3093], ["O", 0.8764, 0.998, 0.871], ["Al", 0.1793, 0.114, 0.8855], ["O", 0.0183, 0.4733, 0.855], ["O", 0.742, 0.0495, 0.6162], ["O", 0.4262, 0.0647, 0.3853], ["O", 0.1735, 0.1053, 0.3879], ["O", 0.6888, 0.8036, 0.6606], ["Al", 0.32, 0.6456, 0.0019], ["O", 0.7904, 0.8596, 0.2352], ["La", 0.2709, 0.4224, 0.5107], ["O", 0.323, 0.3148, 0.0619], ["Al", 0.5058, 0.5748, 0.174], ["Al", 0.0087, 0.334, 0.8014], ["Al", 0.65, 0.9294, 0.5825], ["O", 0.3451, 0.7966, 0.0044], ["O", 0.6144, 0.1729, 0.856], ["O", 0.4875, 0.6869, 0.5596], ["O", 0.5056, 0.6539, 0.312], ["Al", 0.9075, 0.7392, 0.235], ["O", 0.0663, 0.6823, 0.2669], ["O", 0.2503, 0.6158, 0.5282], ["La", 0.6096, 0.0436, 0.2751], ["Al", 0.9991, 0.8183, 0.5171], ["O", 0.4496, 0.0273, 0.0309], ["O", 0.3515, 0.2869, 0.3086], ["O", 0.3439, 0.5732, 0.8715], ["La", 0.307, 0.3563, 0.8394], ["O", 0.8777, 0.9136, 0.5296], ["Al", 0.9773, 0.2698, 0.5313], ["O", 0.0106, 0.1185, 0.5464], ["O", 0.0694, 0.907, 0.6346], ["Al", 0.3999, 0.9775, 0.51], ["O", 0.9432, 0.3279, 0.6637], ["O", 0.9756, 0.6888, 0.5999], ["O", 0.1148, 0.8809, 0.4289], ["Al", 0.205, 0.617, 0.2024], ["Al", 0.8059, 0.479, 0.2164], ["Al", 0.3062, 0.133, 0.3176], ["Al", 0.6268, 0.7243, 0.9358], ["O", 0.043, 0.3747, 0.4373], ["O", 0.5625, 0.681, 0.8101], ["O", 0.7799, 0.7312, 0.9132], ["Al", 0.8106, 0.8927, 0.3826], ["O", 0.3763, 0.8406, 0.4463], ["Al", 0.128, 0.019, 0.5087], ["Al", 0.7118, 0.3036, 0.4386], ["O", 0.8351, 0.2247, 0.4866], ["O", 0.7714, 0.4573, 0.0714], ["O", 0.4016, 0.3301, 0.6577], ["La", 0.4809, 0.0373, 0.8311], ["O", 0.3558, 0.5797, 0.1372], ["O", 0.6114, 0.2337, 0.3522], ["O", 0.8479, 0.093, 0.0868], ["O", 0.1995, 0.4719, 0.264], ["Al", 0.9224, 0.1162, 0.9529], ["Al", 0.5053, 0.3038, 0.2653], ["O", 0.9591, 0.4645, 0.2008], ["O", 0.1664, 0.6421, 0.0495], ["O", 0.8098, 0.6219, 0.2575], ["O", 0.4911, 0.8752, 0.2095], ["O", 0.5508, 0.434, 0.2019], ["La", 0.8715, 0.5739, 0.4569], ["O", 0.8937, 0.2487, 0.8808], ["Al", 0.0594, 0.3981, 0.2856], ["La", 0.0359, 0.093, 0.213], ["O", 0.5179, 0.4159, 0.9029], ["O", 0.9398, 0.7696, 0.0851], ["La", 0.7599, 0.2131, 0.7205], ["O", 0.5859, 0.8679, 0.9646], ["O", 0.1015, 0.9112, 0.1903], ["O", 0.2111, 0.9783, 0.8293], ["La", 0.6411, 0.3232, 0.0143], ["Al", 0.5494, 0.5983, 0.4501], ["O", 0.327, 0.1583, 0.9117], ["O", 0.277, 0.1068, 0.1752], ["Al", 0.4598, 0.8804, 0.0606], ["O", 0.6569, 0.3271, 0.5794], ["Al", 0.3756, 0.161, 0.0677], ["O", 0.1286, 0.2389, 0.8179], ["O", 0.5055, 0.9732, 0.619], ["O", 0.5145, 0.2041, 0.1489], ["O", 0.2668, 0.0094, 0.5854], ["O", 0.6874, 0.612, 0.521], ["Al", 0.5282, 0.4009, 0.6067], ["Al", 0.8623, 0.069, 0.5054], ["Al", 0.1415, 0.8133, 0.2982], ["Al", 0.6091, 0.6697, 0.6554], ["O", 0.9108, 0.7705, 0.3905], ["Al", 0.3416, 0.7306, 0.5573], ["O", 0.7707, 0.4181, 0.3559], ["La", 0.9378, 0.5874, 0.9942], ["O", 0.853, 0.0424, 0.3538], ["O", 0.5655, 0.6441, 0.0507], ["O", 0.4856, 0.462, 0.4701], ["La", 0.1274, 0.8491, 0.9996], ["Al", 0.2085, 0.9124, 0.6976], ["O", 0.5587, 0.5167, 0.6944], ["O", 0.0711, 0.0803, 0.9934], ["Al", 0.2566, 0.3431, 0.192], ["O", 0.0353, 0.7435, 0.853], ["O", 0.6592, 0.9159, 0.4305]]}, "run_times": ["r²SCAN and HSE06 on the channel's crystal in our DFT code (8 atoms): 8 s on 16 vCPUs (Intel Xeon).", "melt and quench of the insulator on the channel with PET-MAD, 10 runs (280 atoms): 1,206 to 1,524 s each on 16 vCPUs (AMD EPYC, Intel Xeon).", "r²SCAN relaxation of the stack in our DFT code, 10 runs (376 atoms): 154 to 512 s each on 16 vCPUs (AMD EPYC, Intel Xeon).", "melt, quench and vibrations of the glass with PET-MAD, on its energy's gradient, 6 runs (110 atoms): 4,251 to 4,314 s each on 4 vCPUs (AMD EPYC).", "r²SCAN relaxation of the glass in our DFT code, 6 runs (110 atoms): 75 to 379 s each on 16 vCPUs (AMD EPYC, Intel Xeon).", "levels of the glass in our DFT code, once with HSE06 and twice with dielectric-dependent PBE0, 6 runs (110 atoms): 180 to 323 s each on 16 vCPUs (AMD EPYC)."]}